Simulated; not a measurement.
{"formula": "CaZr2Zn6", "space_group": "P6/mmm", "property": "electric field gradients and quadrupole couplings", "method": {"name": "r²SCAN", "program": "dft", "known_error": "In our tests on 74 crystals, none a known magnet or with a U, 83 quadrupole couplings lay typically 10% from the measured ones, but small ones can be far off, and in four salts with nearly degenerate d orbitals Fe's Mössbauer splittings were mostly 1.6 to 3 times too large."}, "notes": ["The gradients are for atoms at rest. Vzz is the tensor's principal value of largest size. A coupling is the size of eQVzz/h, for the isotope's tabulated quadrupole moment Q (Stone, IAEA, INDC(NDS)-0833, 2021).", "The gradients are those of the magnetic state, whose order, uneven filling of the orbitals or slight distortion can give a site a gradient or an asymmetry that the structure's symmetry forbids. Where it makes a site's atoms differ, the largest is given. An NQR line leaves out the hyperfine field of that order, which would split it."], "caution": "Some of these results are doubtful; see the notes after them.", "structure": {"cell": {"a": 7.576, "c": 3.241}, "sites": [["Ca", "1a", 0, 0, 0], ["Zr", "2c", "1/3", "2/3", 0], ["Zn", "6k", 0.339, 0, 0.5]], "relaxed_in": "r²SCAN", "starting_structure": "a calculated one from the Alexandria database"}, "values": {"sites": {"Ca": {"Vzz_1e21_V_per_m2": null}, "Zr": {"Vzz_1e21_V_per_m2": -9.05, "asymmetry": 0.0, "isotope": "91Zr", "quadrupole_coupling_size_MHz": 38.5, "highest_NQR_line_MHz": 11.6}, "Zn": {"Vzz_1e21_V_per_m2": 6.17, "asymmetry": 0.52, "Vzz_axis": "along c", "isotope": "67Zn", "quadrupole_coupling_size_MHz": 18.2, "highest_NQR_line_MHz": 5.21}}}, "ground_state": {"method": "r²SCAN", "program": "dft", "energy_above_hull_meV_per_atom": 58, "magnetic_order": "antiferromagnetic"}, "notes_on_the_results": {"notes": ["In 10²¹ V/m², Vzz comes out as −0.04 (asymmetry 0.00) at Ca. That isn't given as a value, since it changes much with the k-points.", "At Zr, a coarser mesh of k-points may change the gradient by up to a quarter, or by 0.04 × 10²¹ V/m² where it is small.", "The remaining notes are on the crystal's structure and ground state.", "Only some starts reach its moments, and DFT often gives such a metal moments that the real one lacks, so this one's may not be real."]}, "run_times": {"this_property": ["r²SCAN single point with electric field gradients, 2 runs (9 atoms, spin-polarised): 56 s (1,620 k-points) and 98 s (3,025 k-points) on 16 vCPUs (AMD EPYC)."]}}